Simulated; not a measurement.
{"formula": "ZrO2", "space_group": "Fm-3m", "property": "the optical frequencies, with the atoms that move in each", "method": {"name": "lattice dynamics at Γ, starting from the crystal as relaxed in BLYP", "program": "our DFT code", "run_in": "BLYP", "as_run": ["Our DFT code calculated the vibrations at Γ by perturbation theory in BLYP, for the relaxed crystal."], "in_general": "The harmonic frequencies at the zone centre of the primitive cell are calculated in the ground state's own method and magnetic order, for a metal or an insulator. They leave out the longitudinal shift, anharmonicity and the rest of the zone, so they can't show that a crystal is stable. Against 15 or more crystals' measurements, r²SCAN's and HSE06's highest frequency was typically 2 or 3% off, more if soft. Our DFT code gives the force constants, or VASP the forces on displaced atoms, from which our own scripts take them. The scripts impose the crystal's symmetry and the acoustic sum rule, and find the modes.", "caveats": ["Pure ZrO₂ is cubic only when very hot. Cubic crystals measured at room temperature usually hold Y or Ca, with O vacancies. This is the pure oxide."]}, "notes": ["Our DFT code calculated the vibrations at Γ by perturbation theory in BLYP, for the relaxed crystal."], "values": {"lowest_optical_vibration_at_Γ_in_cm⁻¹": 201, "highest_vibration_at_Γ_without_the_longitudinal_shift_in_cm⁻¹": 538}, "structure": {"cell": {"a": 5.165}, "sites": [["Zr", "4a", 0, 0, 0], ["O", "8c", 0.25, 0.25, 0.25]], "relaxed_in": "BLYP", "starting_structure": "a measured one from the Crystallography Open Database"}, "notes_on_the_results": {"notes": ["Optical vibrations at Γ in cm⁻¹, each with the element that has the largest share of its kinetic energy: 201 (×3, 74% O), 538 (×3, 100% O). In a polar crystal these are the transverse frequencies.", "Each element's frequency in cm⁻¹, if one of its atoms moved in every primitive cell, all in step, with the other atoms held, as a root mean square over sites and directions: Zr 102 and O 400. That leaves out the forces between an atom and its own copies, the nearest 3.7 Å away, so an atom that moved alone could be far faster. The root mean square of all the frequencies at Γ, with the three acoustic ones as zero, is 332 cm⁻¹."]}, "run_times": {"this_calculation": ["Our DFT code, BLYP DFPT Γ-point phonons with their ground state (3 atoms, 7×7×7 k-mesh): 5 s on 4 vCPUs (AMD EPYC)."]}}